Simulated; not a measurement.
{"formula": "Sr2Sb", "space_group": "I4/mmm", "property": "pair of antisites", "of": {"defect": "Sb and Sr on each other's sites", "charge": 0}, "method": {"name": "r²SCAN+rVV10 supercell, relaxed in a fixed cell", "program": "dft", "known_error": "It wasn't checked against measurement; in our tests larger cells changed it by up to 0.52 eV, and may change it by more where the two atoms aren't neighbours or leave their sites."}, "notes": ["Two nearby atoms of unlike elements, from among Sb and Sr, were exchanged in a supercell of 48 atoms that repeats every 10.0 Å, and all atoms were relaxed in the fixed cell.", "An element's sites are numbered in the order in which the structure lists them.", "The values leave out spin–orbit coupling."], "structure": {"cell": {"a": 5.008, "c": 17.744}, "sites": [["Sr", "4c", 0, 0.5, 0], ["Sr", "4e", 0, 0, 0.1779], ["Sb", "4e", 0, 0, 0.3652]], "relaxed_in": "r²SCAN+rVV10", "starting_structure": "a calculated one from the Materials Project"}, "values": {"energy_to_exchange_two_nearby_atoms_eV": 3.66}, "ground_state": {"method": "r²SCAN+rVV10", "program": "dft", "energy_above_hull_meV_per_atom": 30, "magnetic_order": "none"}, "notes_on_the_results": {"notes": ["The cheapest pair that stays exchanged is Sb–Sr1 (3.46 Å), whose exchange takes 3.66 eV.", "The mean distance to the atoms that were nearest to each site goes from 3.52 to 3.70 Å with Sr on Sb's site (8 Sr and 1 Sb, which end at 3.15 to 4.20 Å) and from 3.50 to 3.74 Å with Sb on Sr1's site (5 Sr and 3 Sb, which end at 3.15 to 4.79 Å). Those atoms are each site's nearest before the swap, and needn't be so afterwards. The distances that shorten by 0.4 Å or more, to under 3.6 Å, are 2 Sb–Sr from 4.03 to 3.34 Å and 1 Sb–Sr from 5.01 to 3.44 Å. In all, 2 Sb and 3 Sr move by 0.6 to 1.3 Å.", "One Sr lies 8.6 Å away, about as far as the supercell reaches, yet its bond to one Sr, which is 7.8 Å from the defect, goes from 4.03 to 3.91 Å. So the distortion may be that of the defect and its copies together, and a lone one's may differ. A learned potential (PET-OMat) gave DFT its first guess, and found no other low minimum by pushing the atoms around this pair, leaving aside any in which it goes back. Sb–Sr2 (3.62 Å) doesn't count, since on relaxing one of the two atoms goes back to its own site. A further pair was relaxed only with that potential, which puts Sb–Sr2 (3.32 Å) higher, though it can misrank them."]}, "run_times": {"this_property": ["The learned potential PET-OMat, relaxations of a supercell with an antisite pair (48 atoms, 3 defect positions): 65 s on 16 vCPUs (AMD EPYC).", "r²SCAN+rVV10 relaxation in a fixed cell, 3 runs (48 atoms, 9 k-points): from 38 s (4 steps) to 1.9 min (18 steps) on 16 vCPUs (AMD EPYC), summing to 3.4 min.", "r²SCAN+rVV10 single point, 2 runs (6 atoms): 7 s (72 k-points) and 18 s (800 k-points) on 4 vCPUs (AMD EPYC).", "r²SCAN+rVV10 single point (48 atoms, 100 k-points): 2.3 min on 16 vCPUs (AMD EPYC).", "Together these used 1.8 vCPU-hours.", "Its runs, timed or not, include those on the perfect crystal."]}}